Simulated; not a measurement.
{"series": "A film of polar (Pca2₁) Hf₀.₅Zr₀.₅O₂ (001), 8 cation planes thick, at the polar bulk's lattice, between two like electrodes, with V in place of all the outermost cations and 1/2 O added for each outermost cation at the top face", "what_changes": "both electrodes", "about": "These values are gathered from the members' own records, and the series may have further members that aren't given here. A pair of members is compared in the methods that have both. The methods disagree on it if two put it in opposite orders, each by more than any stated margin, and it's otherwise too close to tell if one is within that margin. Signs are counted likewise. A percentage is null where the mean size is within the margin. Agreement between methods doesn't show that they're right.", "quantities": [{"quantity": "the electron barrier at the top electrode, with the polarisation pointing towards it, with HSE06's band edges, in eV", "methods_and_checks": ["Each is a shorted, periodic stack at 0 K, relaxed in r²SCAN+rVV10 in VASP from one domain, with interfaces that the learned potential PET-MAD proposed. The other methods are single points on that structure. The electrodes are strained onto the film, by amounts and in cells that can differ between members. An alloy is one ordered arrangement. A stack with an electrode of pure Fe, Co or Ni has collinear spin, and any other has no spin, even if it's magnetic. A barrier is the distance from the Fermi level to the film's band edge, extrapolated to its outermost cations along the straight line of the electrostatic potential at its middle's atoms, whose slope is the field. In a polar (001) fluorite that line is fitted with a tail from each face, which falls to 31% a plane, so its field is the one that the middle would have without the faces' distortions. The values with HSE06's edges are r²SCAN+rVV10's, moved by HSE06's shift of the edge in the film's bulk, so for one bulk their changes are r²SCAN+rVV10's own. These ideal interfaces miss our marks against measured ones, which are rough, oxidised and full of defects. Our 52 barriers with HSE06's edges are a mean of 0.6 eV (28%) off, counting three that we couldn't calculate as wholly wrong, and their changes between electrodes 0.47 eV (94%), with 71% of signs right. In GaN the Fermi level always came out too near the valence band, by up to 1.2 eV. In our own tests, HSE06 in the whole stack differed from its edges alone by a mean of 0.15 eV, and by up to 0.7 (25%). An electrode twice as thick moved two stacks' barriers by up to 0.07 eV (3%), and Quantum ESPRESSO matched VASP's PBEsol barriers to a mean of 0.01 eV (under 1%). Faces of nearly the same energy can have very different barriers, and the search can miss a lower one. Between HfO₂, Hf₀.₅Zr₀.₅O₂ and ZrO₂ on one electrode, beyond the usual shift between those films, 30% of the barriers differed by over 0.25 eV (14% of their mean), and the worst by 2.5 eV, which can reverse the change on switching. So such a difference may come from the face that was found, and not from the film or electrode."], "members": [{"member": "Mo(110)", "note": "Its cell has 79 Å², with an electrode strained by up to 3%. The film is reconstructed at both faces, which can move a barrier by several tenths of an eV. It has doubts on spin.", "HSE06's edges on r²SCAN+rVV10's line-up": 2.73}, {"member": "Ti-ended TiN(111)", "note": "Its cell has 79 Å², with an electrode strained by up to 1%. Polarised downwards: Its middle stays polar on the whole, but some of its inner layers became distorted. The film is reconstructed at both faces, which can move a barrier by several tenths of an eV. It has doubts on spin.", "HSE06's edges on r²SCAN+rVV10's line-up": 2.33}, {"member": "W(110)", "note": "Its cell has 79 Å², with an electrode strained by up to 2%. The film is reconstructed at both faces, which can move a barrier by several tenths of an eV. It has doubts on spin.", "HSE06's edges on r²SCAN+rVV10's line-up": 2.96}]}, {"quantity": "the electron barrier at the top electrode, with the polarisation pointing towards it, in eV", "methods_and_checks": ["Each is a shorted, periodic stack at 0 K, relaxed in r²SCAN+rVV10 in VASP from one domain, with interfaces that the learned potential PET-MAD proposed. The other methods are single points on that structure. The electrodes are strained onto the film, by amounts and in cells that can differ between members. An alloy is one ordered arrangement. A stack with an electrode of pure Fe, Co or Ni has collinear spin, and any other has no spin, even if it's magnetic. A barrier is the distance from the Fermi level to the film's band edge, extrapolated to its outermost cations along the straight line of the electrostatic potential at its middle's atoms, whose slope is the field. In a polar (001) fluorite that line is fitted with a tail from each face, which falls to 31% a plane, so its field is the one that the middle would have without the faces' distortions. These ideal interfaces miss our marks against measured ones, which are rough, oxidised and full of defects. Our 52 barriers with HSE06's edges are a mean of 0.6 eV (28%) off, counting three that we couldn't calculate as wholly wrong, and their changes between electrodes 0.47 eV (94%), with 71% of signs right. In GaN the Fermi level always came out too near the valence band, by up to 1.2 eV. In our own tests, HSE06 in the whole stack differed from its edges alone by a mean of 0.15 eV, and by up to 0.7 (25%). An electrode twice as thick moved two stacks' barriers by up to 0.07 eV (3%), and Quantum ESPRESSO matched VASP's PBEsol barriers to a mean of 0.01 eV (under 1%). Faces of nearly the same energy can have very different barriers, and the search can miss a lower one. Between HfO₂, Hf₀.₅Zr₀.₅O₂ and ZrO₂ on one electrode, beyond the usual shift between those films, 30% of the barriers differed by over 0.25 eV (14% of their mean), and the worst by 2.5 eV, which can reverse the change on switching. So such a difference may come from the face that was found, and not from the film or electrode."], "members": [{"member": "Mo(110)", "note": "Its cell has 79 Å², with an electrode strained by up to 3%. The film is reconstructed at both faces, which can move a barrier by several tenths of an eV. It has doubts on spin.", "r²SCAN+rVV10": 2.31, "PBEsol": 1.99, "LDA": 1.97, "RPBE": 2.08}, {"member": "Ti-ended TiN(111)", "note": "Its cell has 79 Å², with an electrode strained by up to 1%. Polarised downwards: Its middle stays polar on the whole, but some of its inner layers became distorted. The film is reconstructed at both faces, which can move a barrier by several tenths of an eV. It has doubts on spin.", "r²SCAN+rVV10": 1.91, "PBEsol": 1.65, "LDA": 1.64, "RPBE": 1.73}, {"member": "W(110)", "note": "Its cell has 79 Å², with an electrode strained by up to 2%. The film is reconstructed at both faces, which can move a barrier by several tenths of an eV. It has doubts on spin.", "r²SCAN+rVV10": 2.54, "PBEsol": 2.19, "LDA": 2.16, "RPBE": 2.28}], "agreement": {"margin": 0.05, "all methods": {"on_each_member's_sign": {"agree": 3, "disagree": 0}, "on_each_pair's_order": {"agree": 3, "disagree": 0}}, "PBEsol against r²SCAN+rVV10": {"on_each_member's_sign": {"agree": 3, "disagree": 0}, "on_each_pair's_order": {"agree": 3, "disagree": 0}, "mean_difference": -0.31, "mean_absolute_difference_as_percent_of_the_mean_size": 13.8, "mean_absolute_difference_in_changes_between_members_as_percent_of_their_mean_size": 14.3}, "LDA against r²SCAN+rVV10": {"on_each_member's_sign": {"agree": 3, "disagree": 0}, "on_each_pair's_order": {"agree": 3, "disagree": 0}, "mean_difference": -0.33, "mean_absolute_difference_as_percent_of_the_mean_size": 14.6, "mean_absolute_difference_in_changes_between_members_as_percent_of_their_mean_size": 17.5}, "RPBE against r²SCAN+rVV10": {"on_each_member's_sign": {"agree": 3, "disagree": 0}, "on_each_pair's_order": {"agree": 3, "disagree": 0}, "mean_difference": -0.223, "mean_absolute_difference_as_percent_of_the_mean_size": 9.9, "mean_absolute_difference_in_changes_between_members_as_percent_of_their_mean_size": 12.7}}}, {"quantity": "the electron barrier at the top electrode, with the polarisation pointing away from it, with HSE06's band edges, in eV", "methods_and_checks": ["Each is a shorted, periodic stack at 0 K, relaxed in r²SCAN+rVV10 in VASP from one domain, with interfaces that the learned potential PET-MAD proposed. The other methods are single points on that structure. The electrodes are strained onto the film, by amounts and in cells that can differ between members. An alloy is one ordered arrangement. A stack with an electrode of pure Fe, Co or Ni has collinear spin, and any other has no spin, even if it's magnetic. A barrier is the distance from the Fermi level to the film's band edge, extrapolated to its outermost cations along the straight line of the electrostatic potential at its middle's atoms, whose slope is the field. In a polar (001) fluorite that line is fitted with a tail from each face, which falls to 31% a plane, so its field is the one that the middle would have without the faces' distortions. The values with HSE06's edges are r²SCAN+rVV10's, moved by HSE06's shift of the edge in the film's bulk, so for one bulk their changes are r²SCAN+rVV10's own. These ideal interfaces miss our marks against measured ones, which are rough, oxidised and full of defects. Our 52 barriers with HSE06's edges are a mean of 0.6 eV (28%) off, counting three that we couldn't calculate as wholly wrong, and their changes between electrodes 0.47 eV (94%), with 71% of signs right. In GaN the Fermi level always came out too near the valence band, by up to 1.2 eV. In our own tests, HSE06 in the whole stack differed from its edges alone by a mean of 0.15 eV, and by up to 0.7 (25%). An electrode twice as thick moved two stacks' barriers by up to 0.07 eV (3%), and Quantum ESPRESSO matched VASP's PBEsol barriers to a mean of 0.01 eV (under 1%). Faces of nearly the same energy can have very different barriers, and the search can miss a lower one. Between HfO₂, Hf₀.₅Zr₀.₅O₂ and ZrO₂ on one electrode, beyond the usual shift between those films, 30% of the barriers differed by over 0.25 eV (14% of their mean), and the worst by 2.5 eV, which can reverse the change on switching. So such a difference may come from the face that was found, and not from the film or electrode."], "members": [{"member": "Mo(110)", "note": "Its cell has 79 Å², with an electrode strained by up to 3%. The film is reconstructed at both faces, which can move a barrier by several tenths of an eV. It has doubts on spin.", "HSE06's edges on r²SCAN+rVV10's line-up": 2.62}, {"member": "W(110)", "note": "Its cell has 79 Å², with an electrode strained by up to 2%. The film is reconstructed at both faces, which can move a barrier by several tenths of an eV. It has doubts on spin.", "HSE06's edges on r²SCAN+rVV10's line-up": 2.47}]}, {"quantity": "the electron barrier at the top electrode, with the polarisation pointing away from it, in eV", "methods_and_checks": ["Each is a shorted, periodic stack at 0 K, relaxed in r²SCAN+rVV10 in VASP from one domain, with interfaces that the learned potential PET-MAD proposed. The other methods are single points on that structure. The electrodes are strained onto the film, by amounts and in cells that can differ between members. An alloy is one ordered arrangement. A stack with an electrode of pure Fe, Co or Ni has collinear spin, and any other has no spin, even if it's magnetic. A barrier is the distance from the Fermi level to the film's band edge, extrapolated to its outermost cations along the straight line of the electrostatic potential at its middle's atoms, whose slope is the field. In a polar (001) fluorite that line is fitted with a tail from each face, which falls to 31% a plane, so its field is the one that the middle would have without the faces' distortions. These ideal interfaces miss our marks against measured ones, which are rough, oxidised and full of defects. Our 52 barriers with HSE06's edges are a mean of 0.6 eV (28%) off, counting three that we couldn't calculate as wholly wrong, and their changes between electrodes 0.47 eV (94%), with 71% of signs right. In GaN the Fermi level always came out too near the valence band, by up to 1.2 eV. In our own tests, HSE06 in the whole stack differed from its edges alone by a mean of 0.15 eV, and by up to 0.7 (25%). An electrode twice as thick moved two stacks' barriers by up to 0.07 eV (3%), and Quantum ESPRESSO matched VASP's PBEsol barriers to a mean of 0.01 eV (under 1%). Faces of nearly the same energy can have very different barriers, and the search can miss a lower one. Between HfO₂, Hf₀.₅Zr₀.₅O₂ and ZrO₂ on one electrode, beyond the usual shift between those films, 30% of the barriers differed by over 0.25 eV (14% of their mean), and the worst by 2.5 eV, which can reverse the change on switching. So such a difference may come from the face that was found, and not from the film or electrode."], "members": [{"member": "Mo(110)", "note": "Its cell has 79 Å², with an electrode strained by up to 3%. The film is reconstructed at both faces, which can move a barrier by several tenths of an eV. It has doubts on spin.", "r²SCAN+rVV10": 2.19, "PBEsol": 1.9, "LDA": 1.89, "RPBE": 1.97}, {"member": "W(110)", "note": "Its cell has 79 Å², with an electrode strained by up to 2%. The film is reconstructed at both faces, which can move a barrier by several tenths of an eV. It has doubts on spin.", "r²SCAN+rVV10": 2.05, "PBEsol": 1.75, "LDA": 1.73, "RPBE": 1.82}], "agreement": {"margin": 0.05, "all methods": {"on_each_member's_sign": {"agree": 2, "disagree": 0}, "on_each_pair's_order": {"agree": 1, "disagree": 0}}, "PBEsol against r²SCAN+rVV10": {"on_each_member's_sign": {"agree": 2, "disagree": 0}, "on_each_pair's_order": {"agree": 1, "disagree": 0}, "mean_difference": -0.295, "mean_absolute_difference_as_percent_of_the_mean_size": 13.9, "mean_absolute_difference_in_changes_between_members_as_percent_of_their_mean_size": 7.1}, "LDA against r²SCAN+rVV10": {"on_each_member's_sign": {"agree": 2, "disagree": 0}, "on_each_pair's_order": {"agree": 1, "disagree": 0}, "mean_difference": -0.31, "mean_absolute_difference_as_percent_of_the_mean_size": 14.6, "mean_absolute_difference_in_changes_between_members_as_percent_of_their_mean_size": 14.3}, "RPBE against r²SCAN+rVV10": {"on_each_member's_sign": {"agree": 2, "disagree": 0}, "on_each_pair's_order": {"agree": 1, "disagree": 0}, "mean_difference": -0.225, "mean_absolute_difference_as_percent_of_the_mean_size": 10.6, "mean_absolute_difference_in_changes_between_members_as_percent_of_their_mean_size": 7.1}}}, {"quantity": "the upward polarisation in the film's middle, as a share of the bulk's at the same strain, after relaxing from the upward state", "methods_and_checks": ["Each is a shorted, periodic stack at 0 K, relaxed in r²SCAN+rVV10 in VASP from one domain, with interfaces that the learned potential PET-MAD proposed. The other methods are single points on that structure. The electrodes are strained onto the film, by amounts and in cells that can differ between members. An alloy is one ordered arrangement. A stack with an electrode of pure Fe, Co or Ni has collinear spin, and any other has no spin, even if it's magnetic. The barriers' changes on switching also miss our mark. Eight are a mean of 0.7 eV (130%) from measured ones, which is worse than guessing no change. SrRuO₃'s screening length on BaTiO₃ is 2.1 and 3.4 times two measured ones. An electrode twice as thick moved two stacks' changes by 0.05 eV (14 and 10%). Faces of nearly the same energy can have very different barriers, and the search can miss a lower one. Between HfO₂, Hf₀.₅Zr₀.₅O₂ and ZrO₂ on one electrode, beyond the usual shift between those films, 30% of the barriers differed by over 0.25 eV (14% of their mean), and the worst by 2.5 eV, which can reverse the change on switching. So such a difference may come from the face that was found, and not from the film or electrode."], "members": [{"member": "Mo(110)", "note": "Its cell has 79 Å², with an electrode strained by up to 3%. The film is reconstructed at both faces, which can move a barrier by several tenths of an eV. It has doubts on spin.", "r²SCAN+rVV10": 1.09}, {"member": "Ti-ended TiN(111)", "note": "Its cell has 79 Å², with an electrode strained by up to 1%. Polarised downwards: Its middle stays polar on the whole, but some of its inner layers became distorted. The film is reconstructed at both faces, which can move a barrier by several tenths of an eV. It has doubts on spin.", "r²SCAN+rVV10": 1.14}, {"member": "W(110)", "note": "Its cell has 79 Å², with an electrode strained by up to 2%. The film is reconstructed at both faces, which can move a barrier by several tenths of an eV. It has doubts on spin.", "r²SCAN+rVV10": 1.13}]}, {"quantity": "the downward polarisation in the film's middle, as a share of the bulk's at the same strain, after relaxing from the downward state", "methods_and_checks": ["Each is a shorted, periodic stack at 0 K, relaxed in r²SCAN+rVV10 in VASP from one domain, with interfaces that the learned potential PET-MAD proposed. The other methods are single points on that structure. The electrodes are strained onto the film, by amounts and in cells that can differ between members. An alloy is one ordered arrangement. A stack with an electrode of pure Fe, Co or Ni has collinear spin, and any other has no spin, even if it's magnetic. The barriers' changes on switching also miss our mark. Eight are a mean of 0.7 eV (130%) from measured ones, which is worse than guessing no change. SrRuO₃'s screening length on BaTiO₃ is 2.1 and 3.4 times two measured ones. An electrode twice as thick moved two stacks' changes by 0.05 eV (14 and 10%). Faces of nearly the same energy can have very different barriers, and the search can miss a lower one. Between HfO₂, Hf₀.₅Zr₀.₅O₂ and ZrO₂ on one electrode, beyond the usual shift between those films, 30% of the barriers differed by over 0.25 eV (14% of their mean), and the worst by 2.5 eV, which can reverse the change on switching. So such a difference may come from the face that was found, and not from the film or electrode."], "members": [{"member": "Mo(110)", "note": "Its cell has 79 Å², with an electrode strained by up to 3%. The film is reconstructed at both faces, which can move a barrier by several tenths of an eV. It has doubts on spin.", "r²SCAN+rVV10": 0.88}, {"member": "Ti-ended TiN(111)", "note": "Its cell has 79 Å², with an electrode strained by up to 1%. Polarised downwards: Its middle stays polar on the whole, but some of its inner layers became distorted. The film is reconstructed at both faces, which can move a barrier by several tenths of an eV. It has doubts on spin.", "r²SCAN+rVV10": 0.61}, {"member": "W(110)", "note": "Its cell has 79 Å², with an electrode strained by up to 2%. The film is reconstructed at both faces, which can move a barrier by several tenths of an eV. It has doubts on spin.", "r²SCAN+rVV10": 1.0}]}, {"quantity": "the top electrode's electron barrier with the polarisation pointing away from it, less that with it pointing towards it, in eV", "methods_and_checks": ["Each is a shorted, periodic stack at 0 K, relaxed in r²SCAN+rVV10 in VASP from one domain, with interfaces that the learned potential PET-MAD proposed. The other methods are single points on that structure. The electrodes are strained onto the film, by amounts and in cells that can differ between members. An alloy is one ordered arrangement. A stack with an electrode of pure Fe, Co or Ni has collinear spin, and any other has no spin, even if it's magnetic. A barrier is the distance from the Fermi level to the film's band edge, extrapolated to its outermost cations along the straight line of the electrostatic potential at its middle's atoms, whose slope is the field. In a polar (001) fluorite that line is fitted with a tail from each face, which falls to 31% a plane, so its field is the one that the middle would have without the faces' distortions. A cubic electrode on a perovskite starts from one registry in both polarities, and otherwise each polarity has its own lowest interfaces. A change in their bonding can outweigh the imperfect screening, and reverse the sign. The barriers' changes on switching also miss our mark. Eight are a mean of 0.7 eV (130%) from measured ones, which is worse than guessing no change. SrRuO₃'s screening length on BaTiO₃ is 2.1 and 3.4 times two measured ones. An electrode twice as thick moved two stacks' changes by 0.05 eV (14 and 10%). Faces of nearly the same energy can have very different barriers, and the search can miss a lower one. Between HfO₂, Hf₀.₅Zr₀.₅O₂ and ZrO₂ on one electrode, beyond the usual shift between those films, 30% of the barriers differed by over 0.25 eV (14% of their mean), and the worst by 2.5 eV, which can reverse the change on switching. So such a difference may come from the face that was found, and not from the film or electrode."], "members": [{"member": "Mo(110)", "note": "Its cell has 79 Å², with an electrode strained by up to 3%. The film is reconstructed at both faces, which can move a barrier by several tenths of an eV. It has doubts on spin.", "r²SCAN+rVV10": -0.11, "PBEsol": -0.09, "LDA": -0.08, "RPBE": -0.11}, {"member": "W(110)", "note": "Its cell has 79 Å², with an electrode strained by up to 2%. The film is reconstructed at both faces, which can move a barrier by several tenths of an eV. It has doubts on spin.", "r²SCAN+rVV10": -0.49, "PBEsol": -0.44, "LDA": -0.43, "RPBE": -0.46}], "agreement": {"margin": 0.05, "all methods": {"on_each_member's_sign": {"agree": 2, "disagree": 0}, "on_each_pair's_order": {"agree": 1, "disagree": 0}}, "PBEsol against r²SCAN+rVV10": {"on_each_member's_sign": {"agree": 2, "disagree": 0}, "on_each_pair's_order": {"agree": 1, "disagree": 0}, "mean_difference": 0.035, "mean_absolute_difference_as_percent_of_the_mean_size": 11.7, "mean_absolute_difference_in_changes_between_members_as_percent_of_their_mean_size": 7.9}, "LDA against r²SCAN+rVV10": {"on_each_member's_sign": {"agree": 2, "disagree": 0}, "on_each_pair's_order": {"agree": 1, "disagree": 0}, "mean_difference": 0.045, "mean_absolute_difference_as_percent_of_the_mean_size": 15.0, "mean_absolute_difference_in_changes_between_members_as_percent_of_their_mean_size": 7.9}, "RPBE against r²SCAN+rVV10": {"on_each_member's_sign": {"agree": 2, "disagree": 0}, "on_each_pair's_order": {"agree": 1, "disagree": 0}, "mean_difference": 0.015, "mean_absolute_difference_as_percent_of_the_mean_size": 5.0, "mean_absolute_difference_in_changes_between_members_as_percent_of_their_mean_size": 7.9}}}, {"quantity": "the top electrode's effective screening length, in Å", "methods_and_checks": ["Each is a shorted, periodic stack at 0 K, relaxed in r²SCAN+rVV10 in VASP from one domain, with interfaces that the learned potential PET-MAD proposed. The other methods are single points on that structure. The electrodes are strained onto the film, by amounts and in cells that can differ between members. An alloy is one ordered arrangement. A stack with an electrode of pure Fe, Co or Ni has collinear spin, and any other has no spin, even if it's magnetic. A barrier is the distance from the Fermi level to the film's band edge, extrapolated to its outermost cations along the straight line of the electrostatic potential at its middle's atoms, whose slope is the field. In a polar (001) fluorite that line is fitted with a tail from each face, which falls to 31% a plane, so its field is the one that the middle would have without the faces' distortions. The effective screening length is ε₀ times the barrier's change on switching, over the displacement field's. A cubic electrode on a perovskite starts from one registry in both polarities, and otherwise each polarity has its own lowest interfaces. A change in their bonding can outweigh the imperfect screening, and reverse the sign. The barriers' changes on switching also miss our mark. Eight are a mean of 0.7 eV (130%) from measured ones, which is worse than guessing no change. SrRuO₃'s screening length on BaTiO₃ is 2.1 and 3.4 times two measured ones. An electrode twice as thick moved two stacks' changes by 0.05 eV (14 and 10%). Faces of nearly the same energy can have very different barriers, and the search can miss a lower one. Between HfO₂, Hf₀.₅Zr₀.₅O₂ and ZrO₂ on one electrode, beyond the usual shift between those films, 30% of the barriers differed by over 0.25 eV (14% of their mean), and the worst by 2.5 eV, which can reverse the change on switching. So such a difference may come from the face that was found, and not from the film or electrode."], "members": [{"member": "Mo(110)", "note": "Its cell has 79 Å², with an electrode strained by up to 3%. The film is reconstructed at both faces, which can move a barrier by several tenths of an eV. It has doubts on spin.", "r²SCAN+rVV10": -0.009}, {"member": "W(110)", "note": "Its cell has 79 Å², with an electrode strained by up to 2%. The film is reconstructed at both faces, which can move a barrier by several tenths of an eV. It has doubts on spin.", "r²SCAN+rVV10": -0.036}]}, {"quantity": "the built-in voltage, as the top's electron barrier less the bottom's at no displacement field, in V", "methods_and_checks": ["Each is a shorted, periodic stack at 0 K, relaxed in r²SCAN+rVV10 in VASP from one domain, with interfaces that the learned potential PET-MAD proposed. The other methods are single points on that structure. The electrodes are strained onto the film, by amounts and in cells that can differ between members. An alloy is one ordered arrangement. A stack with an electrode of pure Fe, Co or Ni has collinear spin, and any other has no spin, even if it's magnetic. A barrier is the distance from the Fermi level to the film's band edge, extrapolated to its outermost cations along the straight line of the electrostatic potential at its middle's atoms, whose slope is the field. In a polar (001) fluorite that line is fitted with a tail from each face, which falls to 31% a plane, so its field is the one that the middle would have without the faces' distortions. The four built-in voltages that we checked against measurements were a mean of 1.3 V (about 190%) off, and two had the wrong sign. Faces of nearly the same energy can have very different barriers, and the search can miss a lower one. Between HfO₂, Hf₀.₅Zr₀.₅O₂ and ZrO₂ on one electrode, beyond the usual shift between those films, 30% of the barriers differed by over 0.25 eV (14% of their mean), and the worst by 2.5 eV, which can reverse the change on switching. So such a difference may come from the face that was found, and not from the film or electrode."], "members": [{"member": "Mo(110)", "note": "Its cell has 79 Å², with an electrode strained by up to 3%. The film is reconstructed at both faces, which can move a barrier by several tenths of an eV. It has doubts on spin.", "r²SCAN+rVV10": 0.69, "PBEsol": 0.64, "LDA": 0.68, "RPBE": 0.64}, {"member": "W(110)", "note": "Its cell has 79 Å², with an electrode strained by up to 2%. The film is reconstructed at both faces, which can move a barrier by several tenths of an eV. It has doubts on spin.", "r²SCAN+rVV10": 0.42, "PBEsol": 0.39, "LDA": 0.43, "RPBE": 0.4}], "agreement": {"margin": 0.05, "all methods": {"on_each_member's_sign": {"agree": 2, "disagree": 0}, "on_each_pair's_order": {"agree": 1, "disagree": 0}}, "PBEsol against r²SCAN+rVV10": {"on_each_member's_sign": {"agree": 2, "disagree": 0}, "on_each_pair's_order": {"agree": 1, "disagree": 0}, "mean_difference": -0.04, "mean_absolute_difference_as_percent_of_the_mean_size": 7.2, "mean_absolute_difference_in_changes_between_members_as_percent_of_their_mean_size": 7.4}, "LDA against r²SCAN+rVV10": {"on_each_member's_sign": {"agree": 2, "disagree": 0}, "on_each_pair's_order": {"agree": 1, "disagree": 0}, "mean_difference": 0.0, "mean_absolute_difference_as_percent_of_the_mean_size": 1.8, "mean_absolute_difference_in_changes_between_members_as_percent_of_their_mean_size": 7.4}, "RPBE against r²SCAN+rVV10": {"on_each_member's_sign": {"agree": 2, "disagree": 0}, "on_each_pair's_order": {"agree": 1, "disagree": 0}, "mean_difference": -0.035, "mean_absolute_difference_as_percent_of_the_mean_size": 6.3, "mean_absolute_difference_in_changes_between_members_as_percent_of_their_mean_size": 11.1}}}, {"quantity": "the energy polarised upwards less downwards, in J/m²", "methods_and_checks": ["Each is a shorted, periodic stack at 0 K, relaxed in r²SCAN+rVV10 in VASP from one domain, with interfaces that the learned potential PET-MAD proposed. The other methods are single points on that structure. The electrodes are strained onto the film, by amounts and in cells that can differ between members. An alloy is one ordered arrangement. A stack with an electrode of pure Fe, Co or Ni has collinear spin, and any other has no spin, even if it's magnetic. These energies have no measured values to be checked against. Faces of nearly the same energy can have very different barriers, and the search can miss a lower one. Between HfO₂, Hf₀.₅Zr₀.₅O₂ and ZrO₂ on one electrode, beyond the usual shift between those films, 30% of the barriers differed by over 0.25 eV (14% of their mean), and the worst by 2.5 eV, which can reverse the change on switching. So such a difference may come from the face that was found, and not from the film or electrode."], "members": [{"member": "Mo(110)", "note": "Its cell has 79 Å², with an electrode strained by up to 3%. The film is reconstructed at both faces, which can move a barrier by several tenths of an eV. It has doubts on spin.", "r²SCAN+rVV10": -0.82, "PBEsol": -0.73, "LDA": -0.81, "RPBE": -0.51}, {"member": "W(110)", "note": "Its cell has 79 Å², with an electrode strained by up to 2%. The film is reconstructed at both faces, which can move a barrier by several tenths of an eV. It has doubts on spin.", "r²SCAN+rVV10": -0.78, "PBEsol": -0.71, "LDA": -0.87, "RPBE": -0.33}], "agreement": {"margin": 0.03, "all methods": {"on_each_member's_sign": {"agree": 2, "disagree": 0}, "on_each_pair's_order": {"agree": 0, "disagree": 1}}, "PBEsol against r²SCAN+rVV10": {"on_each_member's_sign": {"agree": 2, "disagree": 0}, "on_each_pair's_order": {"agree": 0, "disagree": 0, "too_close_to_tell": 1}, "mean_difference": 0.08, "mean_absolute_difference_as_percent_of_the_mean_size": 10.0, "mean_absolute_difference_in_changes_between_members_as_percent_of_their_mean_size": 50.0}, "LDA against r²SCAN+rVV10": {"on_each_member's_sign": {"agree": 2, "disagree": 0}, "on_each_pair's_order": {"agree": 0, "disagree": 1}, "mean_difference": -0.04, "mean_absolute_difference_as_percent_of_the_mean_size": 6.2, "mean_absolute_difference_in_changes_between_members_as_percent_of_their_mean_size": 250.0}, "RPBE against r²SCAN+rVV10": {"on_each_member's_sign": {"agree": 2, "disagree": 0}, "on_each_pair's_order": {"agree": 1, "disagree": 0}, "mean_difference": 0.38, "mean_absolute_difference_as_percent_of_the_mean_size": 47.5, "mean_absolute_difference_in_changes_between_members_as_percent_of_their_mean_size": 350.0}}}]}